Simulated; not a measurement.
{"fragment": "Cl", "formula": "Cl", "covered_by": "CH3*, 7 in the cell, or 7.5 a nm²", "face": "NiAl(110)", "about": "Part of a network of reactions for the thermal atomic layer deposition of NiAl on itself. The slab was cut from the crystal at rev-vdW-DF2's lattice (a = 2.881 Å), and is 6.2 Å thick, with its lowest 50% of atoms held and Al and Ni outermost. In rev-vdW-DF2 it had the lowest surface energy of 8 endings of 5 low-index faces that aren't polar, each in its smallest cell, at chemical potentials midway between those of the film's equilibria with its two neighbouring solids. In rev-vdW-DF2's tests of this slab with Cl, CO and an adatom, a finer k-mesh than the energies' moved an energy of adsorption by up to 0.02 eV (1.2%), a wider cell (where the site was the same) by 0.01 eV (1.1%), and more held layers by 0.04 eV (2.9%), where the percentages are of those energies' mean size.", "method": "Plane-wave PAW DFT in our DFT code. rev-vdW-DF2 made the structures and vibrations, from starts that learned potentials proposed, and r²SCAN+rVV10, optB88-vdW and RPBE are single points on those structures. optB88-vdW is close kin to rev-vdW-DF2, so their agreement shows little. RPBE has no dispersion, so it binds large fragments too weakly, to the slab and to each other. A star marks what is adsorbed. Energies are electronic, with no zero-point energy unless they say so. PET-MAD ran with D3 dispersion. The slab is Al32Ni32, with its lowest 32 atoms held, in a cell of 0.94 nm² by 22.5 Å, with a dipole correction. Its k-mesh is 2×2 shifted for structures and 3×3 for energies, which are extrapolated from a Gaussian smearing of 0.2 eV. Each energy had a search for lower electronic states. rev-vdW-DF2's also tested for a magnet, and the other methods have spin only where it found one. In a bond or a structure the slab's atoms are marked (s) and the layer's (l), and z is from the slab's highest atom under the layer alone. Atoms count as bonded within 1.22 times the sum of their covalent radii plus 0.1 Å, and hollows of different stacking aren't told apart. Wavenumbers are with the slab held still, so by the reduced mass the stretch of a bond to one of its atoms is too low, by up to about half where that atom is much the lighter. The layer is held still too, so the stretch of a heavy atom's bond to one of its light atoms can be several times too low. The layer's copies are spectators, and whatever the equation names is added to them. Every structure has that same count, which stay whole on the slab but are arranged anew, and its energy is taken against the layer alone, as its own search arranged it, which needn't be the lowest way. What is added can squeeze the spectators into the rest of a small cell, which can cost more than on a wide face at this coverage. Only a metal atom that is added, bare or in a complex, may bond to spectators, and not if one of its ligands is their like. Any other bond to one counts as another species, and so as another step. Whether such a layer would form, or last at a process's temperature, isn't tested here.", "the_layer_alone_in_rev-vdW-DF2": {"copies_by_their_bonds": {"C to 1 Al and 2 Ni": 4, "C to 1 Al": 3}}, "known_errors": ["Against 9 binding energies of H, O and small molecules on Ru, Rh and Ir, derived from measurements, the mean absolute error was 0.33 eV (29% of the mean size) in rev-vdW-DF2, 0.49 (43%) in r²SCAN+rVV10, 0.33 (29%) in optB88-vdW and 0.29 (25%) in RPBE. In rev-vdW-DF2, all of them were too strong. RPBE's error is mostly that of NH₃ and two alkanes, which it binds too weakly or not at all. In rev-vdW-DF2, 7 differences between them of over 0.2 eV (0.61 on average) were 25% off, and 100% had the right sign. So rev-vdW-DF2 missed our pass mark (0.2 eV and 25%, with differences under 50% off and 85% right in sign). Trends between faces are barely tested. No measured case had a halogen, a precursor or a large ligand, or was on Mo or a compound.", "That check is of clean faces. Among spectators only two values were checked, water's binding among O on Ru and CO's barrier to burning among O on Rh (with 0.44 of a layer, against the measured 0.5), and the mean absolute error was 0.18 eV (20% of the mean size) in rev-vdW-DF2, 0.33 (37%) in r²SCAN+rVV10, 0.18 (21%) in optB88-vdW and 0.27 (30%) in RPBE. These are too few for a pass.", "A lower arrangement may exist. A fragment that is no step's reactant has seldom had such a start.", "Of 161 random states and tops on covered faces, a search twice as long from another seed found one lower by over 0.1 eV for 29 (18%), by 1.12 eV at most, and only a higher one for 25. It found one for 1 of the 2 that had none.", "In 14 random cases with no spin in the narrower cells, VASP's r²SCAN+rVV10 gave the saddles' heights over their two ends within 0.008 eV of this program's on average (1.0% of their mean size), and 0.04 eV at worst."], "search": "The learned potential PET-MAD relaxed 72 starts, and then 32 changes to the lowest. Another learned potential relaxed the lowest again. DFT relaxed 3 of the proposed structures.", "reaction": "Cl(g) → Cl*", "its_energy_eV": {"covered": {"rev-vdW-DF2": -3.72, "r²SCAN+rVV10": -3.81, "optB88-vdW": -3.74, "RPBE": -3.08, "range": "0.73 eV, 20% of their mean size (0.09 eV without RPBE)", "signs": "agree"}, "clean": {"rev-vdW-DF2": -3.32, "r²SCAN+rVV10": -3.45, "optB88-vdW": -3.29, "RPBE": -2.77}}, "rise_from_the_clean_face_eV": {"rev-vdW-DF2": -0.4, "r²SCAN+rVV10": -0.36, "optB88-vdW": -0.45, "RPBE": -0.31, "range": "0.14 eV, 37% of their mean size (0.09 eV without RPBE)", "signs": "agree"}, "in_rev-vdW-DF2": {"bonded": "Cl to 1 Al", "bonded_on_the_clean_face": "Cl to 1 Al and 2 Ni", "bonds_to_the_slab_Å": {"Cl1–Al(s)": [2.26]}, "bader_charge_e": -0.79, "work_function_eV": {"the_layer_alone": 4.01, "with_it": 4.42}, "to_the_nearest_spectators_Å": ["Cl1–H(l) 2.78", "Cl1–H(l) 2.78", "Cl1–H(l) 2.89"], "structure_Å": "Cl1 0.00 0.00 2.14; Al(s) -0.14 0.10 -0.11; H(l) 0.40 -2.72 1.69; H(l) 2.69 0.54 1.69; H(l) 2.35 -1.66 2.39"}, "run_times": ["a search for a fragment's layers with the learned potential PET-MAD (128 atoms): 3,520 s on 16 vCPUs (AMD EPYC).", "anneals by molecular dynamics, and relaxations with a learned potential, and not DFT (92 atoms): 120 s on one shared H100.", "relaxations with a learned potential, and not DFT, 2 runs (92 to 93 atoms): 2 s each on one shared H100.", "rev-vdW-DF2 relaxation of a slab in our DFT code, 8 runs (92 to 93 atoms): 32 to 114 s each on 16 vCPUs (AMD EPYC, Intel Xeon).", "rev-vdW-DF2 single point on a slab in our DFT code, with a search for lower electronic states, 3 runs (92 to 93 atoms): 15 to 140 s each on 16 vCPUs (AMD EPYC).", "a search for a fragment's poses with the learned potential PET-MAD (65 atoms): 46 s on 16 vCPUs (AMD EPYC).", "a search for a fragment's poses among spectators with the learned potential PET-MAD (93 atoms): 317 s on 16 vCPUs (Intel Xeon).", "r²SCAN+rVV10 single point on a slab in our DFT code, with a search for lower electronic states, 2 runs (92 to 93 atoms): 88 to 149 s each on 16 vCPUs (AMD EPYC).", "optB88-vdW single point on a slab in our DFT code, with a search for lower electronic states, 2 runs (92 to 93 atoms): 28 to 44 s each on 16 vCPUs (AMD EPYC).", "RPBE single point on a slab in our DFT code, with a search for lower electronic states, 2 runs (92 to 93 atoms): 21 to 30 s each on 16 vCPUs (AMD EPYC).", "rev-vdW-DF2 force constants of an adsorbate by finite differences in our DFT code (93 atoms): 167 s on 16 vCPUs (Intel Xeon)."]}